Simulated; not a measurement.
{"formula": "C8H10CuN6S2", "space_group": "P-1", "property": "relaxed structure and formation energy", "method": {"name": "r²SCAN+rVV10", "program": "dft", "known_error": "On molecular and organic crystals with hydrogen in our tests, none with a Hubbard U, it put 14 formation energies 0.1 eV per atom below their measured enthalpies, and made volumes 5% too small, on average. Its competing phases and elements may have used any of our builds. Put on one zero, their energies agreed within 0.13 meV per atom in nine of ten, but about one magnetic run in fifty ended in another state."}, "notes": ["The hull is built from a list of measured and predicted phases of these elements, in the same method. Most of those were relaxed by a learned potential and then loosely by DFT, which in a few left the potential's cell as it was.", "In our tests the cohesive energies of 22 transition metals missed by 0.4 eV per atom on average, and a compound carries its elements' errors in proportion.", "The formation energy leaves out zero-point energy, which matters with so much hydrogen, and in our tests those of compounds rich in N–H bonds lay 0.06 to 0.19 eV per atom below their measured enthalpies.", "The cohesive energy is relative to free atoms, and not to free molecules.", "An organic compound can lie far above the hull and still keep, since its bonds change only over high barriers.", "The groups are judged by their atoms' distances, and leave out bonds to metals.", "A label such as C1 counts that element's sites, in the structure's order.", "The formation energy is relative to fcc Cu, graphite, N₂ molecules, H₂ molecules and orthorhombic S₈.", "Our list of phases has no other structure of this formula, so none was compared.", "Without a U, the gap in r²SCAN+rVV10 of a compound with moments on an open d shell can be several times too narrow.", "r²SCAN+rVV10 can choose the wrong magnetic order, or give one to a crystal that really has none."], "caution": "Some of these results are doubtful; see the notes after them.", "structure": {"cell": {"a": 7.032, "b": 8.637, "c": 11.29, "alpha": 70.93, "beta": 80.98, "gamma": 63.21}, "sites": [["Cu", "2i", 0.2518, 0.4168, 0.3856], ["C", "2i", 0.0388, 0.1994, 0.7196], ["C", "2i", 0.2361, 0.6281, 0.0474], ["C", "2i", 0.2388, 0.4461, 0.104], ["C", "2i", 0.2564, 0.0987, 0.3704], ["C", "2i", 0.2537, 0.324, 0.0417], ["C", "2i", 0.2567, 0.1708, 0.1323], ["C", "2i", 0.2776, 1.0006, 0.1163], ["C", "2i", 0.3005, 0.5135, 0.6084], ["N", "2i", 0.1254, 0.6774, 0.3175], ["N", "2i", 0.2317, 0.3723, 0.227], ["N", "2i", 0.2408, 0.2047, 0.2447], ["N", "2i", 0.2449, 0.9414, 0.3987], ["N", "2i", 0.2807, 0.1697, 0.4485], ["N", "2i", 0.2923, 0.4299, 0.5471], ["H", "2i", 0.079, 0.7352, 0.0567], ["H", "2i", 0.13, 0.9842, 0.1422], ["H", "2i", 0.2262, 0.8901, 0.3353], ["H", "2i", 0.2756, 0.6484, 0.948], ["H", "2i", 0.2623, 0.3461, 0.9415], ["H", "2i", 0.2882, 0.0981, 0.5407], ["H", "2i", 0.2699, 0.8604, 0.4887], ["H", "2i", 0.309, 1.0062, 0.0177], ["H", "2i", 0.3496, 0.6423, 0.094], ["H", "2i", 0.4084, 0.882, 0.1714], ["S", "2i", 0.2533, 0.022, 0.7741], ["S", "2i", 0.3125, 0.6293, 0.6928]], "relaxed_in": "r²SCAN+rVV10", "before_relaxation": {"source": "a measured one from the Crystallography Open Database", "space_group": "P-1", "cell": {"a": 7.172, "b": 8.742, "c": 11.36, "alpha": 70.35, "beta": 86, "gamma": 67.06}, "sites": [["Cu", "2i", 0.2397, 0.4196, 0.3704], ["C", "2i", 0.0553, 0.197, 0.7273], ["C", "2i", 0.2386, 0.6133, 0.0338], ["C", "2i", 0.2439, 0.4322, 0.0933], ["C", "2i", 0.2607, 0.0961, 0.3665], ["C", "2i", 0.2656, 0.3063, 0.0373], ["C", "2i", 0.2676, 0.1583, 0.1297], ["C", "2i", 0.2929, 0.9861, 0.1192], ["C", "2i", 0.3107, 0.5059, 0.5968], ["N", "2i", 0.0809, 0.6697, 0.2971], ["N", "2i", 0.2346, 0.3647, 0.2152], ["N", "2i", 0.2471, 0.1952, 0.2386], ["N", "2i", 0.2592, 0.9366, 0.3971], ["N", "2i", 0.2776, 0.1719, 0.4417], ["N", "2i", 0.2879, 0.4436, 0.5279], ["H", "2i", 0.1126, 0.6969, 0.048], ["H", "2i", 0.1747, 0.9615, 0.1465], ["H", "2i", 0.2056, 0.928, 0.342], ["H", "2i", 0.2505, 0.6374, 0.9453], ["H", "2i", 0.2766, 0.3212, 0.9524], ["H", "2i", 0.28, 0.118, 0.52], ["H", "2i", 0.291, 0.869, 0.474], ["H", "2i", 0.31, 0.9915, 0.0335], ["H", "2i", 0.3494, 0.6228, 0.0695], ["H", "2i", 0.4103, 0.8942, 0.1707], ["S", "2i", 0.2378, 0.0041, 0.7624], ["S", "2i", 0.3429, 0.596, 0.6937]]}}, "values": {"formation_energy_eV_per_atom": -0.026, "energy_above_hull_meV_per_atom": 198, "cohesive_energy_eV_per_atom": 4.62, "band_gap_eV": 1.63, "gap_is_direct": true, "least_direct_gap_eV": 1.63, "density_g_per_cm3": 1.82, "volume_Å3_per_atom": 10.71, "magnetic_order": "antiferromagnetic", "kind_of_order_is_decided_in_this_method": false, "net_moment_μB_per_formula_unit": 0.0, "covalent_groups_of_non_metals_per_formula_unit": {"CNS": 2, "C6H10N4": 1}, "dimensions_of_bonding": 0, "is_polar": false, "nearest_neighbours_Å": {"N–H": 1.01, "C–H": 1.08, "C–N": 1.17, "N–N": 1.37, "C–S": 1.61, "Cu–N": 1.93}, "neighbours": {"Cu": "4 N (1 at 1.93, 2 at 1.94 and 1 at 1.99 Å) [CuN₄ square, angles 79 to 95°]", "C1 and C8": "1 N at 1.17 to 1.18 Å and 1 S at 1.61 to 1.62 Å (N–C–S 176 to 180°)", "C2 and C7": "3 H at 1.09 Å and 1 C at 1.48 Å", "C3 and C6": "1 N at 1.33 to 1.37 Å and 2 C at 1.38 to 1.48 Å", "C4": "3 N (1 at 1.30, 1 at 1.33 and 1 at 1.40 Å)", "C5": "1 H at 1.08 Å and 2 C at 1.38 and 1.41 Å (C–C–C 107°)", "N1 and N6": "1 C at 1.17 to 1.18 Å and 1 Cu at 1.93 to 1.94 Å (C–N–Cu 141 to 149°)", "N2": "1 C at 1.33 Å, 1 N at 1.37 Å (C–N–N 107°) and 1 Cu at 1.99 Å", "N3": "1 N at 1.37 Å and 2 C at 1.37 and 1.40 Å", "N4": "2 H at 1.01 and 1.02 Å (117° apart) and 1 C at 1.33 Å", "N5": "1 H at 1.02 Å, 1 C at 1.30 Å and 1 Cu at 1.94 Å (C–N–Cu 118°)", "H1, H2, H4, H5, H8, H9 and H10": "1 C at 1.08 to 1.09 Å", "H3": "1 N at 1.01 Å, facing 1 N at 2.32 Å (N–H···N 142°)", "H6 and H7": "1 N at 1.02 Å, facing 1 S at 2.46 to 2.50 Å (N–H···S 162 to 169°)", "S1 and S2": "1 C at 1.61 to 1.62 Å"}, "lowest_mixture_of_other_formulas": [{"formula": "C3H6N6", "space_group": "P2_1/c", "share_of_atoms": 0.432, "formation_energy_eV_per_atom": -0.23}, {"formula": "(NH4)2S", "space_group": "Fm-3m", "share_of_atoms": 0.238, "formation_energy_eV_per_atom": -0.377, "structure_is_from": "OQMD"}, {"formula": "C", "share_of_atoms": 0.21}, {"formula": "CuS", "space_group": "R-3m", "share_of_atoms": 0.074, "formation_energy_eV_per_atom": -0.291, "structure_is_from": "our own calculations"}, {"formula": "(NH4)2S5", "space_group": "P2_1/c", "share_of_atoms": 0.046, "formation_energy_eV_per_atom": -0.3, "structure_is_from": "the Materials Project"}], "energy_above_that_mixture_meV_per_atom": 198}, "measured": ["The calculation began from the structure of COD 2014958 (Acta Crystallographica C, 2005, doi:10.1107/S0108270105018913)."], "notes_on_the_results": {"notes": ["DFT reaches this structure both by itself and after a learned potential has taken the relaxation's first steps. No distortion of lower symmetry was looked for, except any that an order of spins or orbitals brings, so the crystal may be unstable against one.", "The lowest orders that were compared lie within 1 meV per magnetic atom of each other, so in this method the crystal would order only below about 10 K, if at all, unless other pairs of spins couple more strongly.", "The crystal's relaxation moved far from the starting structure.", "Its volume ends 6% smaller than in the measured structure from which it began. The calculation leaves out thermal and zero-point expansion.", "The strongest bonds, judged by their lengths, form separate CuC₈N₆H₁₀S₂ groups, and the shortest contact between those is N–H at 2.32 Å. Between atoms other than H it is Cu–S at 2.93 Å.", "The CuS in the mixture lies 8 meV per atom below a measured form, which is in space group P6_3/mmc (COD 9009723).", "The magnetic order is undecided, since the lowest states are too close to rank with confidence.", "The gap depends on the order: in r²SCAN+rVV10 and on the same k-points, another state, with a net moment of 1.0 μB per formula unit, has a gap that is 0.08 eV narrower.", "The band gap is direct, at the zone-boundary point k = (0.5, 0.5, 0). The conduction bands are as low at the zone-boundary point k = (0, 0, 0.5), to within 0.01 eV. Here k is in the reciprocal axes of the conventional cell."]}, "run_times": {"relaxation_and_ground_state": ["The learned potential PET-MAD, first guess at the structure, which DFT may not use (54 atoms): 49 s on 4 vCPUs (AMD EPYC).", "r²SCAN+rVV10 single point, 32 runs: from 6 s (54 atoms, 12 k-points, light settings) to 71 s (54 atoms, 60 k-points, spin-polarised, light settings) on 16 vCPUs, summing to 12 min.", "r²SCAN+rVV10 relaxation, 7 runs (54 atoms, spin-polarised): from 13 s (12 k-points, 2 steps) to 2.2 min (18 k-points, 18 steps) on 16 vCPUs, summing to 6.8 min.", "r²SCAN+rVV10 single point with band energies, 2 runs (54 atoms, 80 k-points, spin-polarised): 51 s (bands at 15 k-points) and 2.0 min (bands at 93 k-points) on 16 vCPUs (AMD EPYC).", "Together these used 5.8 vCPU-hours."]}}